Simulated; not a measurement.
{"series": "A film of a wurtzite-type crystal (0001), 8 cation planes thick, at the polar bulk's lattice, between Ta(111) electrodes", "what_changes": "the film", "about": "These values are gathered from the members' own records, and the series may have further members that aren't given here. A pair of members is compared in the methods that have both. The methods disagree on it if two put it in opposite orders, each by more than any stated margin, and it's otherwise too close to tell if one is within that margin. Signs are counted likewise. A percentage is null where the mean size is within the margin. Agreement between methods doesn't show that they're right.", "quantities": [{"quantity": "the electron barrier at the top electrode, with the polarisation pointing towards it, with HSE06's band edges, in eV", "methods_and_checks": ["Each is a shorted, periodic stack at 0 K, relaxed in r²SCAN+rVV10 in VASP from one domain, with interfaces that the learned potential PET-MAD proposed. The other methods are single points on that structure. The electrodes are strained onto the film, by amounts and in cells that can differ between members. An alloy is one ordered arrangement. A stack with an electrode of pure Fe, Co or Ni has collinear spin, and any other has no spin, even if it's magnetic. A barrier is the distance from the Fermi level to the film's band edge, extrapolated to its outermost cations along the straight line of the electrostatic potential at its middle's atoms, whose slope is the field. In a polar (001) fluorite that line is fitted with a tail from each face, which falls to 31% a plane, so its field is the one that the middle would have without the faces' distortions. The values with HSE06's edges are r²SCAN+rVV10's, moved by HSE06's shift of the edge in the film's bulk, so for one bulk their changes are r²SCAN+rVV10's own. These ideal interfaces miss our marks against measured ones, which are rough, oxidised and full of defects. Our 52 barriers with HSE06's edges are a mean of 0.6 eV (28%) off, counting three that we couldn't calculate as wholly wrong, and their changes between electrodes 0.47 eV (94%), with 71% of signs right. In GaN the Fermi level always came out too near the valence band, by up to 1.2 eV. In our own tests, HSE06 in the whole stack differed from its edges alone by a mean of 0.15 eV, and by up to 0.7 (25%). An electrode twice as thick moved two stacks' barriers by up to 0.07 eV (3%), and Quantum ESPRESSO matched VASP's PBEsol barriers to a mean of 0.01 eV (under 1%). Faces of nearly the same energy can have very different barriers, and the search can miss a lower one. Between HfO₂, Hf₀.₅Zr₀.₅O₂ and ZrO₂ on one electrode, beyond the usual shift between those films, 30% of the barriers differed by over 0.25 eV (14% of their mean), and the worst by 2.5 eV, which can reverse the change on switching. So such a difference may come from the face that was found, and not from the film or electrode."], "members": [{"member": "AlN", "note": "Its cell has 58 Å², with an electrode strained by up to 2%. The film is reconstructed at the face that the polarisation points towards, which can move a barrier by several tenths of an eV. It has doubts on a distorted electrode.", "HSE06's edges on r²SCAN+rVV10's line-up": 2.71}, {"member": "Al₀.₆₇Sc₀.₃₃N", "note": "Its cell has 83 Å², with an electrode strained by up to 5%. It has doubts on a distorted electrode. ", "HSE06's edges on r²SCAN+rVV10's line-up": 0.94}, {"member": "Al₀.₈₆B₀.₁₄N", "note": "Its cell has 56 Å², with an electrode strained by up to 1%. It has doubts on a distorted electrode. ", "HSE06's edges on r²SCAN+rVV10's line-up": 2.04}, {"member": "Al₀.₈₆Sc₀.₁₄N", "note": "Its cell has 61 Å², with an electrode strained by up to 4%. It has doubts on a distorted electrode.", "HSE06's edges on r²SCAN+rVV10's line-up": 1.91}]}, {"quantity": "the electron barrier at the top electrode, with the polarisation pointing towards it, in eV", "methods_and_checks": ["Each is a shorted, periodic stack at 0 K, relaxed in r²SCAN+rVV10 in VASP from one domain, with interfaces that the learned potential PET-MAD proposed. The other methods are single points on that structure. The electrodes are strained onto the film, by amounts and in cells that can differ between members. An alloy is one ordered arrangement. A stack with an electrode of pure Fe, Co or Ni has collinear spin, and any other has no spin, even if it's magnetic. A barrier is the distance from the Fermi level to the film's band edge, extrapolated to its outermost cations along the straight line of the electrostatic potential at its middle's atoms, whose slope is the field. In a polar (001) fluorite that line is fitted with a tail from each face, which falls to 31% a plane, so its field is the one that the middle would have without the faces' distortions. These ideal interfaces miss our marks against measured ones, which are rough, oxidised and full of defects. Our 52 barriers with HSE06's edges are a mean of 0.6 eV (28%) off, counting three that we couldn't calculate as wholly wrong, and their changes between electrodes 0.47 eV (94%), with 71% of signs right. In GaN the Fermi level always came out too near the valence band, by up to 1.2 eV. In our own tests, HSE06 in the whole stack differed from its edges alone by a mean of 0.15 eV, and by up to 0.7 (25%). An electrode twice as thick moved two stacks' barriers by up to 0.07 eV (3%), and Quantum ESPRESSO matched VASP's PBEsol barriers to a mean of 0.01 eV (under 1%). Faces of nearly the same energy can have very different barriers, and the search can miss a lower one. Between HfO₂, Hf₀.₅Zr₀.₅O₂ and ZrO₂ on one electrode, beyond the usual shift between those films, 30% of the barriers differed by over 0.25 eV (14% of their mean), and the worst by 2.5 eV, which can reverse the change on switching. So such a difference may come from the face that was found, and not from the film or electrode."], "members": [{"member": "AlN", "note": "Its cell has 58 Å², with an electrode strained by up to 2%. The film is reconstructed at the face that the polarisation points towards, which can move a barrier by several tenths of an eV. It has doubts on a distorted electrode.", "r²SCAN+rVV10": 2.61, "PBEsol": 2.16, "LDA": 2.23, "RPBE": 2.25, "TASK": 3.43}, {"member": "Al₀.₆₇Sc₀.₃₃N", "note": "Its cell has 83 Å², with an electrode strained by up to 5%. It has doubts on a distorted electrode. ", "r²SCAN+rVV10": 0.6, "PBEsol": 0.39, "LDA": 0.34, "RPBE": 0.48, "TASK": 0.89}, {"member": "Al₀.₈₆B₀.₁₄N", "note": "Its cell has 56 Å², with an electrode strained by up to 1%. It has doubts on a distorted electrode. ", "r²SCAN+rVV10": 1.92, "PBEsol": 1.57, "LDA": 1.65, "RPBE": 1.62, "TASK": 2.57}, {"member": "Al₀.₈₆Sc₀.₁₄N", "note": "Its cell has 61 Å², with an electrode strained by up to 4%. It has doubts on a distorted electrode.", "r²SCAN+rVV10": 1.58, "PBEsol": 1.29, "LDA": 1.22, "RPBE": 1.39, "TASK": 1.95}], "agreement": {"margin": 0.05, "all methods": {"on_each_member's_sign": {"agree": 4, "disagree": 0}, "on_each_pair's_order": {"agree": 6, "disagree": 0}}, "PBEsol against r²SCAN+rVV10": {"on_each_member's_sign": {"agree": 4, "disagree": 0}, "on_each_pair's_order": {"agree": 6, "disagree": 0}, "mean_difference": -0.325, "mean_absolute_difference_as_percent_of_the_mean_size": 19.4, "mean_absolute_difference_in_changes_between_members_as_percent_of_their_mean_size": 12.2}, "LDA against r²SCAN+rVV10": {"on_each_member's_sign": {"agree": 4, "disagree": 0}, "on_each_pair's_order": {"agree": 6, "disagree": 0}, "mean_difference": -0.318, "mean_absolute_difference_as_percent_of_the_mean_size": 18.9, "mean_absolute_difference_in_changes_between_members_as_percent_of_their_mean_size": 7.1}, "RPBE against r²SCAN+rVV10": {"on_each_member's_sign": {"agree": 4, "disagree": 0}, "on_each_pair's_order": {"agree": 6, "disagree": 0}, "mean_difference": -0.242, "mean_absolute_difference_as_percent_of_the_mean_size": 14.5, "mean_absolute_difference_in_changes_between_members_as_percent_of_their_mean_size": 13.0}, "TASK against r²SCAN+rVV10": {"on_each_member's_sign": {"agree": 4, "disagree": 0}, "on_each_pair's_order": {"agree": 6, "disagree": 0}, "mean_difference": 0.532, "mean_absolute_difference_as_percent_of_the_mean_size": 31.7, "mean_absolute_difference_in_changes_between_members_as_percent_of_their_mean_size": 29.4}}}, {"quantity": "the electron barrier at the top electrode, with the polarisation pointing away from it, with HSE06's band edges, in eV", "methods_and_checks": ["Each is a shorted, periodic stack at 0 K, relaxed in r²SCAN+rVV10 in VASP from one domain, with interfaces that the learned potential PET-MAD proposed. The other methods are single points on that structure. The electrodes are strained onto the film, by amounts and in cells that can differ between members. An alloy is one ordered arrangement. A stack with an electrode of pure Fe, Co or Ni has collinear spin, and any other has no spin, even if it's magnetic. A barrier is the distance from the Fermi level to the film's band edge, extrapolated to its outermost cations along the straight line of the electrostatic potential at its middle's atoms, whose slope is the field. In a polar (001) fluorite that line is fitted with a tail from each face, which falls to 31% a plane, so its field is the one that the middle would have without the faces' distortions. The values with HSE06's edges are r²SCAN+rVV10's, moved by HSE06's shift of the edge in the film's bulk, so for one bulk their changes are r²SCAN+rVV10's own. These ideal interfaces miss our marks against measured ones, which are rough, oxidised and full of defects. Our 52 barriers with HSE06's edges are a mean of 0.6 eV (28%) off, counting three that we couldn't calculate as wholly wrong, and their changes between electrodes 0.47 eV (94%), with 71% of signs right. In GaN the Fermi level always came out too near the valence band, by up to 1.2 eV. In our own tests, HSE06 in the whole stack differed from its edges alone by a mean of 0.15 eV, and by up to 0.7 (25%). An electrode twice as thick moved two stacks' barriers by up to 0.07 eV (3%), and Quantum ESPRESSO matched VASP's PBEsol barriers to a mean of 0.01 eV (under 1%). Faces of nearly the same energy can have very different barriers, and the search can miss a lower one. Between HfO₂, Hf₀.₅Zr₀.₅O₂ and ZrO₂ on one electrode, beyond the usual shift between those films, 30% of the barriers differed by over 0.25 eV (14% of their mean), and the worst by 2.5 eV, which can reverse the change on switching. So such a difference may come from the face that was found, and not from the film or electrode."], "members": [{"member": "AlN", "note": "Its cell has 58 Å², with an electrode strained by up to 2%. The film is reconstructed at the face that the polarisation points towards, which can move a barrier by several tenths of an eV. It has doubts on a distorted electrode.", "HSE06's edges on r²SCAN+rVV10's line-up": 2.61}, {"member": "Al₀.₆₇Sc₀.₃₃N", "note": "Its cell has 83 Å², with an electrode strained by up to 5%. It has doubts on a distorted electrode. ", "HSE06's edges on r²SCAN+rVV10's line-up": 1.4}, {"member": "Al₀.₈₆B₀.₁₄N", "note": "Its cell has 56 Å², with an electrode strained by up to 1%. It has doubts on a distorted electrode. ", "HSE06's edges on r²SCAN+rVV10's line-up": 2.4}, {"member": "Al₀.₈₆Sc₀.₁₄N", "note": "Its cell has 61 Å², with an electrode strained by up to 4%. It has doubts on a distorted electrode.", "HSE06's edges on r²SCAN+rVV10's line-up": 1.97}]}, {"quantity": "the electron barrier at the top electrode, with the polarisation pointing away from it, in eV", "methods_and_checks": ["Each is a shorted, periodic stack at 0 K, relaxed in r²SCAN+rVV10 in VASP from one domain, with interfaces that the learned potential PET-MAD proposed. The other methods are single points on that structure. The electrodes are strained onto the film, by amounts and in cells that can differ between members. An alloy is one ordered arrangement. A stack with an electrode of pure Fe, Co or Ni has collinear spin, and any other has no spin, even if it's magnetic. A barrier is the distance from the Fermi level to the film's band edge, extrapolated to its outermost cations along the straight line of the electrostatic potential at its middle's atoms, whose slope is the field. In a polar (001) fluorite that line is fitted with a tail from each face, which falls to 31% a plane, so its field is the one that the middle would have without the faces' distortions. These ideal interfaces miss our marks against measured ones, which are rough, oxidised and full of defects. Our 52 barriers with HSE06's edges are a mean of 0.6 eV (28%) off, counting three that we couldn't calculate as wholly wrong, and their changes between electrodes 0.47 eV (94%), with 71% of signs right. In GaN the Fermi level always came out too near the valence band, by up to 1.2 eV. In our own tests, HSE06 in the whole stack differed from its edges alone by a mean of 0.15 eV, and by up to 0.7 (25%). An electrode twice as thick moved two stacks' barriers by up to 0.07 eV (3%), and Quantum ESPRESSO matched VASP's PBEsol barriers to a mean of 0.01 eV (under 1%). Faces of nearly the same energy can have very different barriers, and the search can miss a lower one. Between HfO₂, Hf₀.₅Zr₀.₅O₂ and ZrO₂ on one electrode, beyond the usual shift between those films, 30% of the barriers differed by over 0.25 eV (14% of their mean), and the worst by 2.5 eV, which can reverse the change on switching. So such a difference may come from the face that was found, and not from the film or electrode."], "members": [{"member": "AlN", "note": "Its cell has 58 Å², with an electrode strained by up to 2%. The film is reconstructed at the face that the polarisation points towards, which can move a barrier by several tenths of an eV. It has doubts on a distorted electrode.", "r²SCAN+rVV10": 2.52, "PBEsol": 2.09, "LDA": 2.2, "RPBE": 2.16, "TASK": 3.26}, {"member": "Al₀.₆₇Sc₀.₃₃N", "note": "Its cell has 83 Å², with an electrode strained by up to 5%. It has doubts on a distorted electrode. ", "r²SCAN+rVV10": 1.06, "PBEsol": 0.83, "LDA": 0.79, "RPBE": 0.92, "TASK": 1.39}, {"member": "Al₀.₈₆B₀.₁₄N", "note": "Its cell has 56 Å², with an electrode strained by up to 1%. It has doubts on a distorted electrode. ", "r²SCAN+rVV10": 2.29, "PBEsol": 1.92, "LDA": 2.01, "RPBE": 1.96, "TASK": 2.94}, {"member": "Al₀.₈₆Sc₀.₁₄N", "note": "Its cell has 61 Å², with an electrode strained by up to 4%. It has doubts on a distorted electrode.", "r²SCAN+rVV10": 1.64, "PBEsol": 1.38, "LDA": 1.34, "RPBE": 1.47, "TASK": 1.97}], "agreement": {"margin": 0.05, "all methods": {"on_each_member's_sign": {"agree": 4, "disagree": 0}, "on_each_pair's_order": {"agree": 6, "disagree": 0}}, "PBEsol against r²SCAN+rVV10": {"on_each_member's_sign": {"agree": 4, "disagree": 0}, "on_each_pair's_order": {"agree": 6, "disagree": 0}, "mean_difference": -0.323, "mean_absolute_difference_as_percent_of_the_mean_size": 17.2, "mean_absolute_difference_in_changes_between_members_as_percent_of_their_mean_size": 14.1}, "LDA against r²SCAN+rVV10": {"on_each_member's_sign": {"agree": 4, "disagree": 0}, "on_each_pair's_order": {"agree": 6, "disagree": 0}, "mean_difference": -0.292, "mean_absolute_difference_as_percent_of_the_mean_size": 15.6, "mean_absolute_difference_in_changes_between_members_as_percent_of_their_mean_size": 3.4}, "RPBE against r²SCAN+rVV10": {"on_each_member's_sign": {"agree": 4, "disagree": 0}, "on_each_pair's_order": {"agree": 6, "disagree": 0}, "mean_difference": -0.25, "mean_absolute_difference_as_percent_of_the_mean_size": 13.3, "mean_absolute_difference_in_changes_between_members_as_percent_of_their_mean_size": 16.3}, "TASK against r²SCAN+rVV10": {"on_each_member's_sign": {"agree": 4, "disagree": 0}, "on_each_pair's_order": {"agree": 6, "disagree": 0}, "mean_difference": 0.512, "mean_absolute_difference_as_percent_of_the_mean_size": 27.3, "mean_absolute_difference_in_changes_between_members_as_percent_of_their_mean_size": 30.8}}}, {"quantity": "the upward polarisation in the film's middle, as a share of the bulk's at the same strain, after relaxing from the upward state", "methods_and_checks": ["Each is a shorted, periodic stack at 0 K, relaxed in r²SCAN+rVV10 in VASP from one domain, with interfaces that the learned potential PET-MAD proposed. The other methods are single points on that structure. The electrodes are strained onto the film, by amounts and in cells that can differ between members. An alloy is one ordered arrangement. A stack with an electrode of pure Fe, Co or Ni has collinear spin, and any other has no spin, even if it's magnetic. The barriers' changes on switching also miss our mark. Eight are a mean of 0.7 eV (130%) from measured ones, which is worse than guessing no change. SrRuO₃'s screening length on BaTiO₃ is 2.1 and 3.4 times two measured ones. An electrode twice as thick moved two stacks' changes by 0.05 eV (14 and 10%). Faces of nearly the same energy can have very different barriers, and the search can miss a lower one. Between HfO₂, Hf₀.₅Zr₀.₅O₂ and ZrO₂ on one electrode, beyond the usual shift between those films, 30% of the barriers differed by over 0.25 eV (14% of their mean), and the worst by 2.5 eV, which can reverse the change on switching. So such a difference may come from the face that was found, and not from the film or electrode."], "members": [{"member": "AlN", "note": "Its cell has 58 Å², with an electrode strained by up to 2%. The film is reconstructed at the face that the polarisation points towards, which can move a barrier by several tenths of an eV. It has doubts on a distorted electrode.", "r²SCAN+rVV10": 1.0}, {"member": "Al₀.₆₇Sc₀.₃₃N", "note": "Its cell has 83 Å², with an electrode strained by up to 5%. It has doubts on a distorted electrode. ", "r²SCAN+rVV10": 0.97}, {"member": "Al₀.₈₆B₀.₁₄N", "note": "Its cell has 56 Å², with an electrode strained by up to 1%. It has doubts on a distorted electrode. ", "r²SCAN+rVV10": 1.0}, {"member": "Al₀.₈₆Sc₀.₁₄N", "note": "Its cell has 61 Å², with an electrode strained by up to 4%. It has doubts on a distorted electrode.", "r²SCAN+rVV10": 0.98}]}, {"quantity": "the top electrode's electron barrier with the polarisation pointing away from it, less that with it pointing towards it, in eV", "methods_and_checks": ["Each is a shorted, periodic stack at 0 K, relaxed in r²SCAN+rVV10 in VASP from one domain, with interfaces that the learned potential PET-MAD proposed. The other methods are single points on that structure. The electrodes are strained onto the film, by amounts and in cells that can differ between members. An alloy is one ordered arrangement. A stack with an electrode of pure Fe, Co or Ni has collinear spin, and any other has no spin, even if it's magnetic. A barrier is the distance from the Fermi level to the film's band edge, extrapolated to its outermost cations along the straight line of the electrostatic potential at its middle's atoms, whose slope is the field. In a polar (001) fluorite that line is fitted with a tail from each face, which falls to 31% a plane, so its field is the one that the middle would have without the faces' distortions. A cubic electrode on a perovskite starts from one registry in both polarities, and otherwise each polarity has its own lowest interfaces. A change in their bonding can outweigh the imperfect screening, and reverse the sign. The barriers' changes on switching also miss our mark. Eight are a mean of 0.7 eV (130%) from measured ones, which is worse than guessing no change. SrRuO₃'s screening length on BaTiO₃ is 2.1 and 3.4 times two measured ones. An electrode twice as thick moved two stacks' changes by 0.05 eV (14 and 10%). Faces of nearly the same energy can have very different barriers, and the search can miss a lower one. Between HfO₂, Hf₀.₅Zr₀.₅O₂ and ZrO₂ on one electrode, beyond the usual shift between those films, 30% of the barriers differed by over 0.25 eV (14% of their mean), and the worst by 2.5 eV, which can reverse the change on switching. So such a difference may come from the face that was found, and not from the film or electrode."], "members": [{"member": "AlN", "note": "Its cell has 58 Å², with an electrode strained by up to 2%. The film is reconstructed at the face that the polarisation points towards, which can move a barrier by several tenths of an eV. It has doubts on a distorted electrode.", "LDA": -0.03, "RPBE": -0.09, "TASK": -0.16}, {"member": "Al₀.₆₇Sc₀.₃₃N", "note": "Its cell has 83 Å², with an electrode strained by up to 5%. It has doubts on a distorted electrode. ", "r²SCAN+rVV10": 0.47, "PBEsol": 0.44, "RPBE": 0.44, "TASK": 0.5}, {"member": "Al₀.₈₆B₀.₁₄N", "note": "Its cell has 56 Å², with an electrode strained by up to 1%. It has doubts on a distorted electrode. ", "r²SCAN+rVV10": 0.37, "LDA": 0.37, "RPBE": 0.34, "TASK": 0.37}, {"member": "Al₀.₈₆Sc₀.₁₄N", "note": "Its cell has 61 Å², with an electrode strained by up to 4%. It has doubts on a distorted electrode."}]}, {"quantity": "the top electrode's effective screening length, in Å", "methods_and_checks": ["Each is a shorted, periodic stack at 0 K, relaxed in r²SCAN+rVV10 in VASP from one domain, with interfaces that the learned potential PET-MAD proposed. The other methods are single points on that structure. The electrodes are strained onto the film, by amounts and in cells that can differ between members. An alloy is one ordered arrangement. A stack with an electrode of pure Fe, Co or Ni has collinear spin, and any other has no spin, even if it's magnetic. A barrier is the distance from the Fermi level to the film's band edge, extrapolated to its outermost cations along the straight line of the electrostatic potential at its middle's atoms, whose slope is the field. In a polar (001) fluorite that line is fitted with a tail from each face, which falls to 31% a plane, so its field is the one that the middle would have without the faces' distortions. The effective screening length is ε₀ times the barrier's change on switching, over the displacement field's. A cubic electrode on a perovskite starts from one registry in both polarities, and otherwise each polarity has its own lowest interfaces. A change in their bonding can outweigh the imperfect screening, and reverse the sign. The barriers' changes on switching also miss our mark. Eight are a mean of 0.7 eV (130%) from measured ones, which is worse than guessing no change. SrRuO₃'s screening length on BaTiO₃ is 2.1 and 3.4 times two measured ones. An electrode twice as thick moved two stacks' changes by 0.05 eV (14 and 10%). Faces of nearly the same energy can have very different barriers, and the search can miss a lower one. Between HfO₂, Hf₀.₅Zr₀.₅O₂ and ZrO₂ on one electrode, beyond the usual shift between those films, 30% of the barriers differed by over 0.25 eV (14% of their mean), and the worst by 2.5 eV, which can reverse the change on switching. So such a difference may come from the face that was found, and not from the film or electrode."], "members": [{"member": "AlN", "note": "Its cell has 58 Å², with an electrode strained by up to 2%. The film is reconstructed at the face that the polarisation points towards, which can move a barrier by several tenths of an eV. It has doubts on a distorted electrode.", "r²SCAN+rVV10": -0.003}, {"member": "Al₀.₆₇Sc₀.₃₃N", "note": "Its cell has 83 Å², with an electrode strained by up to 5%. It has doubts on a distorted electrode. "}, {"member": "Al₀.₈₆B₀.₁₄N", "note": "Its cell has 56 Å², with an electrode strained by up to 1%. It has doubts on a distorted electrode. ", "r²SCAN+rVV10": 0.012}, {"member": "Al₀.₈₆Sc₀.₁₄N", "note": "Its cell has 61 Å², with an electrode strained by up to 4%. It has doubts on a distorted electrode."}]}, {"quantity": "the field along the polarisation, in MV/cm", "methods_and_checks": ["Each is a shorted, periodic stack at 0 K, relaxed in r²SCAN+rVV10 in VASP from one domain, with interfaces that the learned potential PET-MAD proposed. The other methods are single points on that structure. The electrodes are strained onto the film, by amounts and in cells that can differ between members. An alloy is one ordered arrangement. A stack with an electrode of pure Fe, Co or Ni has collinear spin, and any other has no spin, even if it's magnetic. A barrier is the distance from the Fermi level to the film's band edge, extrapolated to its outermost cations along the straight line of the electrostatic potential at its middle's atoms, whose slope is the field. In a polar (001) fluorite that line is fitted with a tail from each face, which falls to 31% a plane, so its field is the one that the middle would have without the faces' distortions. A cubic electrode on a perovskite starts from one registry in both polarities, and otherwise each polarity has its own lowest interfaces. A change in their bonding can outweigh the imperfect screening, and reverse the sign. The barriers' changes on switching also miss our mark. Eight are a mean of 0.7 eV (130%) from measured ones, which is worse than guessing no change. SrRuO₃'s screening length on BaTiO₃ is 2.1 and 3.4 times two measured ones. An electrode twice as thick moved two stacks' changes by 0.05 eV (14 and 10%). Faces of nearly the same energy can have very different barriers, and the search can miss a lower one. Between HfO₂, Hf₀.₅Zr₀.₅O₂ and ZrO₂ on one electrode, beyond the usual shift between those films, 30% of the barriers differed by over 0.25 eV (14% of their mean), and the worst by 2.5 eV, which can reverse the change on switching. So such a difference may come from the face that was found, and not from the film or electrode."], "members": [{"member": "AlN", "note": "Its cell has 58 Å², with an electrode strained by up to 2%. The film is reconstructed at the face that the polarisation points towards, which can move a barrier by several tenths of an eV. It has doubts on a distorted electrode.", "r²SCAN+rVV10": 0.56, "PBEsol": 0.37, "LDA": 0.19, "RPBE": 0.51, "TASK": 0.94}, {"member": "Al₀.₆₇Sc₀.₃₃N", "note": "Its cell has 83 Å², with an electrode strained by up to 5%. It has doubts on a distorted electrode. ", "r²SCAN+rVV10": -2.69, "PBEsol": -2.51, "LDA": -2.61, "RPBE": -2.56, "TASK": -2.9}, {"member": "Al₀.₈₆B₀.₁₄N", "note": "Its cell has 56 Å², with an electrode strained by up to 1%. It has doubts on a distorted electrode. ", "r²SCAN+rVV10": -2.16, "PBEsol": -2.02, "LDA": -2.14, "RPBE": -1.99, "TASK": -2.19}, {"member": "Al₀.₈₆Sc₀.₁₄N", "note": "Its cell has 61 Å², with an electrode strained by up to 4%. It has doubts on a distorted electrode."}]}]}